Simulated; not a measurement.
{"formula": "EuZn2As2", "space_group": "P-3m1", "property": "optical response and colour of a metal", "method": {"name": "r²SCAN", "program": "dft", "known_error": "In our tests on 21 metals, its reflectance near 633 nm missed the measured one by 4 percentage points in the median, but by 19 to 28 in copper, TiN and AuAl₂, and in an earlier test by 38 in VN."}, "notes": ["The spectrum is that of independent particles, without local fields or spin–orbit coupling. The free electrons' damping isn't calculated, but taken as 0.1 eV. The transitions between bands are smeared by 0.1 eV, and their lifetimes, which would smooth peaks and dips, are left out.", "A reflectance is a flat surface's at normal incidence, and the colour is that of its mirror reflection in daylight. They and ε are means over polarisations. The film is free-standing and has that mean ε, and the sunlight is AM1.5G. The sphere is far smaller than the wavelength, and a value for a range is a mean over photon energy.", "These are the figures of the magnetic order that is given, and can change much with that order. The plasma energy and colour can be far off if the moments are false. r²SCAN misplaces the f levels of Eu, so the transitions from or to them are unreliable.", "The remaining notes are on the crystal's structure and ground state.", "r²SCAN can make the volume of a compound of divalent Eu 5% too small.", "r²SCAN can choose the wrong magnetic order in a metal."], "caution": "Some of these results are doubtful; see the notes after them.", "structure": {"cell": {"a": 4.205, "c": 7.07}, "sites": [["Eu", "1a", 0, 0, 0], ["Zn", "2d", "1/3", "2/3", 0.3673], ["As", "2d", "1/3", "2/3", 0.7334]], "relaxed_in": "r²SCAN", "starting_structure": "a calculated one from the Materials Project"}, "values": {"unscreened_plasma_energy_of_free_electrons_eV": null, "polarisation_of_plasmon_and_onset": "none, as they are those of the mean ε", "lowest_plasmon_eV": null, "interband_onset_eV": null, "reflectance_percent": {"450 nm": 40, "550 nm": 39, "633 nm": 35, "650 nm": 35}, "permittivity_at_633_nm": {"ε1": 14, "ε2": 4.2}, "interband_ε2": {"0.5 eV": 8.5, "0.75 eV": 6.3, "1 eV": 5.9, "1.25 eV": 3.7, "1.5 eV": 3.0, "2 eV": 4.3, "3 eV": 11, "5 eV": 12}, "colour_CIELAB": {"L*": 69, "a*": -4, "b*": -2, "C*": 5}, "sunlight_absorbed_by_an_opaque_piece_percent": 65, "daylight_through_a_10_nm_film_percent": 39, "width_of_hyperbolic_range_eV": 0.0, "absorption_of_a_small_sphere_in_water_um2_per_um3": {"400 to 700 nm": 6.2, "700 to 1350 nm": 2.4}, "mean_interband_ε2_from_800_to_2500_nm": 5.2}, "measured": ["The measured band gap is about 1.12 eV, a direct gap, at 300 K, by infrared reflectivity and transmission, on a single crystal, taken here to be of the form with space group P-3m1 (Liao et al., arXiv:2412.12728, 2024).", "A measured gap includes the effects of vibrations and of spin–orbit coupling, which usually narrow it, and an optical one is lower again by the exciton's binding. Where the gap is indirect, a value that isn't said to be direct or indirect may be the lowest direct gap."], "ground_state": {"method": "r²SCAN", "program": "dft", "energy_above_hull_meV_per_atom": 0, "magnetic_order": "ferromagnetic", "kind_of_order_is_decided_in_this_method": false}, "notes_on_the_results": {"notes": ["A gap has been measured in this crystal, though the bands that are used here have none. So it may really be no metal, and the results hold only for the calculated state.", "In this method it is a semimetal, whose few free carriers depend on how the Fermi level is smeared. Their plasma energy comes out about 1.1 eV (1.3 across c and 0.5 along c), which is too rough to count as a value, and the plasmon gets none either.", "Up to 8 eV, the mean ε₂ of the transitions between bands has a local peak of 17 at 3.6 eV. It is already over 1 at 0.3 eV, the lowest energy that is looked at, so no onset is given.", "Between 0.5 and 5 eV, a small sphere of it in water absorbs with its most prominent peak at 1.00 eV, where its cross-section for each volume is 3.2 μm² per μm³ and ε is 8.1 + 5.8i for the polarisation that absorbs most. By 5 eV that cross-section has risen further, to 42. The sphere's plasmon needs ε₁ near −3.5 and a small ε₂.", "From 4.63 eV to 5.44 eV, ε₁ is negative for one polarisation and positive for another. But to count as hyperbolic it has to be larger in size than ε₂ in both, and no such range is 0.05 eV wide. Within that stretch it comes nearest at 4.84 eV, where ε is −1.9 + 14i across c and 1.8 + 13i along c.", "The remaining notes are on the crystal's structure and ground state.", "Learned potentials relaxed some other structures of this formula and put them higher, and DFT didn't calculate them, so one may still be lower.", "The magnetic order is undecided, since the lowest states are too close to rank with confidence.", "r²SCAN puts europium's filled 4f states too high, which often closes a gap, and then makes its magnetic order unreliable. In that functional the crystal's electrons nearly fill whole bands, so the real one may well be a semiconductor."]}, "run_times": {"this_property": ["r²SCAN single point with independent-particle optics (5 atoms, 1,176 k-points, 44 empty bands, spin-polarised): 46 min on 4 vCPUs (AMD EPYC)."]}}